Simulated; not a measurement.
{"series": "A surface atom desorbs with its end groups (the surface: Si(100)-(2×1), with one X on each dimer atom; the site: 1; the atom's end groups: X₂; the atom's bonds to the solid: 2; the earlier steps: 1 × X₂; the reacting element: C; what leaves with it: X₂)", "what_changes": "the halogen X", "about": "These values are gathered from the members' own records, and the series may have further members that aren't given here. A pair of members is compared in the methods that have both. The methods disagree on it if two put it in opposite orders, each by more than any stated margin, and it's otherwise too close to tell if one is within that margin. Signs are counted likewise. A percentage is null where the mean size is within the margin. Agreement between methods doesn't show that they're right.", "quantities": [{"quantity": "the reaction energy, in eV", "methods_and_checks": [{"for": ["F"], "about": "Plane-wave PAW DFT on slabs in VASP 6.6.1, with no zero-point terms. A learned potential proposed the structures, r²SCAN+rVV10 converged them, and any other method is a single point on those. Against seven measured activation energies of eliminations from silanes, halodisilanes and germanes in the gas, r²SCAN+rVV10 with zero-point terms was off by 0.18 eV on average (8%), and missed our mark on the changes between like reactions (0.28 eV off, or about 100% of their mean size). On those molecules ωB97M-V (7%) and CCSD(T) (5%) met our marks. Taking SiF₂, SiCl₂, GeCl₂ or GeBr₂ out of a whole dimer on a perfect (100) terrace needed about twice the energy that their measured desorption temperatures imply (2.1 eV or 93% more, for an assumed prefactor of 10¹⁴ per second), which missed our mark, so a real face probably loses them by another route. These checks, and any counts of repeated searches, are from calculations in our DFT code, another code. The quickest 26 of 28 steps that were searched afresh in both codes had the same sort of outcome, though in one a search found only a part of the path. Their r²SCAN+rVV10 barriers and other energies differed by a mean 0.018 eV (under 2%), and by at most 0.05 eV but for two reaction energies (0.13 and 0.28 eV), whose searches probably found different products. The other 2 weren't compared. RPBE has no dispersion term, so can put a state that dispersion binds, as it does a large adsorbed molecule, far too high. The methods' agreement is therefore also counted without it. A value “on a cluster” is a hybrid's on the slab, corrected to the named method on a cluster that is cut from it, and so isn't independent of that hybrid's."}, {"for": ["Cl"], "about": "Plane-wave PAW DFT on slabs in VASP 6.6.1, with no zero-point terms. A learned potential proposed the structures, r²SCAN+rVV10 converged them, and any other method is a single point on those. Against seven measured activation energies of eliminations from silanes, halodisilanes and germanes in the gas, r²SCAN+rVV10 with zero-point terms was off by 0.18 eV on average (8%), and missed our mark on the changes between like reactions (0.28 eV off, or about 100% of their mean size). On those molecules ωB97M-V (7%) and CCSD(T) (5%) met our marks. Taking SiF₂, SiCl₂, GeCl₂ or GeBr₂ out of a whole dimer on a perfect (100) terrace needed about twice the energy that their measured desorption temperatures imply (2.1 eV or 93% more, for an assumed prefactor of 10¹⁴ per second), which missed our mark, so a real face probably loses them by another route. These checks, and any counts of repeated searches, are from calculations in our DFT code, another code. The quickest 26 of 28 steps that were searched afresh in both codes had the same sort of outcome, though in one a search found only a part of the path. Their r²SCAN+rVV10 barriers and other energies differed by a mean 0.018 eV (under 2%), and by at most 0.05 eV but for two reaction energies (0.13 and 0.28 eV), whose searches probably found different products. The other 2 weren't compared. RPBE has no dispersion term, so can put a state that dispersion binds, as it does a large adsorbed molecule, far too high. The methods' agreement is therefore also counted without it."}], "members": [{"member": "F", "r²SCAN+rVV10": 3.57, "HSE06-D3(BJ)": 3.37, "rev-vdW-DF2": 3.24, "RPBE": 2.48, "ωB97M-V on a cluster": 3.45}, {"member": "Cl", "note": "Its own record lists a doubt. Its layer is crowded, and the value includes that strain or its relief.", "r²SCAN+rVV10": 3.04, "HSE06-D3(BJ)": 3.14, "rev-vdW-DF2": 2.91, "RPBE": 1.31}], "agreement": {"margin": 0.03, "all methods but RPBE and ωB97M-V on a cluster": {"on_each_member's_sign": {"agree": 2, "disagree": 0}, "on_each_pair's_order": {"agree": 1, "disagree": 0}}, "all methods": {"on_each_member's_sign": {"agree": 2, "disagree": 0}, "on_each_pair's_order": {"agree": 1, "disagree": 0}}, "HSE06-D3(BJ) against r²SCAN+rVV10": {"on_each_member's_sign": {"agree": 2, "disagree": 0}, "on_each_pair's_order": {"agree": 1, "disagree": 0}, "mean_difference": -0.05, "mean_absolute_difference_as_percent_of_the_mean_size": 4.5, "mean_absolute_difference_in_changes_between_members_as_percent_of_their_mean_size": 56.6}, "rev-vdW-DF2 against r²SCAN+rVV10": {"on_each_member's_sign": {"agree": 2, "disagree": 0}, "on_each_pair's_order": {"agree": 1, "disagree": 0}, "mean_difference": -0.23, "mean_absolute_difference_as_percent_of_the_mean_size": 7.0, "mean_absolute_difference_in_changes_between_members_as_percent_of_their_mean_size": 37.7}, "RPBE against r²SCAN+rVV10": {"on_each_member's_sign": {"agree": 2, "disagree": 0}, "on_each_pair's_order": {"agree": 1, "disagree": 0}, "mean_difference": -1.41, "mean_absolute_difference_as_percent_of_the_mean_size": 42.7, "mean_absolute_difference_in_changes_between_members_as_percent_of_their_mean_size": 120.8}}}]}